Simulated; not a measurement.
{"formula": "K7Cu3O8", "space_group": "P-1", "property": "orbital make-up of the electronic states", "method": {"name": "r²SCAN, with Löwdin's projections of the states", "program": "our DFT code", "known_error": "In our tests on 61 crystals, our DFT code and VASP agreed within 0.05 eV on a centre and 1 point on a share nine times in ten, but another choice of orbitals often changes a share by 10 to 60% of itself, and typically moves a centre by 0.1 eV, or by 0.3 for an early metal's d and 0.7 for a metal's p."}, "notes": ["Our DFT code projects the states on free atoms' orbitals, made orthogonal by Löwdin's method, and our own script averages over energy, so counts and shares are approximate.", "A shell's centre is the mean energy of the middle 80% of its filled states, over all its element's atoms, and its marks are the means around their 10% and 90% points. Its count includes its share of the bonds, so a formally empty shell has one too.", "What a shell has below the lowest energy that is counted, as in the 2s bands of N, O and F, is left out, so its count can be short.", "Energies are from the valence-band top, and states are counted down to −12 eV, or −17 for K 3p. A shell may have gaps between its marks, so its centre is a mean and needn't be a level. Weight in a distant band can pull a mark far out, and the centre too.", "The shares of the highest filled and the lowest empty state are means over any states that are degenerate with them. Those within 0.3 eV can differ, since a flatter band nearby can outweigh that state.", "The rest of the states lies in shells that aren't named, such as most elements' outer s, or in no orbital, as between the atoms. Most metals' empty p shells aren't projected on, so their neighbours' counts and shares take in part of that weight.", "The remaining notes are on the crystal's structure and ground state.", "In our tests on oxides and fluorides of Cu or Ag that is beyond divalent, the gap in r²SCAN was typically 45 to 65% narrower than HSE06's, which may itself be too wide."], "structure": {"cell": {"a": 6.026, "b": 6.721, "c": 8.496, "alpha": 70.73, "beta": 75.71, "gamma": 86.37}, "sites": [["K", "1a", 0, 0, 0], ["K", "2i", 0.2651, 0.4033, 0.1103], ["K", "2i", 0.2573, 0.3644, 0.54], ["K", "2i", 0.3893, 0.8459, 0.2159], ["Cu", "1b", 0, 0, 0.5], ["Cu", "2i", 0.2511, 0.7566, 0.7298], ["O", "2i", 0.0524, 0.9891, 0.704], ["O", "2i", 0.1311, 0.7394, 0.5482], ["O", "2i", 0.3534, 0.8071, 0.8975], ["O", "2i", 0.4033, 0.5119, 0.752]], "relaxed_in": "r²SCAN", "starting_structure": "a calculated one from the Open Quantum Materials Database"}, "values": {"filled_shells": {"K 3p": {"electrons_per_atom": 5.9, "centre_eV": -12.83, "lower_mark_eV": -13.3, "upper_mark_eV": -12.5}, "Cu 3d": {"electrons_per_atom": 9.0, "centre_eV": -3.07, "lower_mark_eV": -4.9, "upper_mark_eV": -1.0}, "O 2p": {"electrons_per_atom": 5.1, "centre_eV": -1.87, "lower_mark_eV": -4.6, "upper_mark_eV": -0.2}}, "shares_within_0.3_eV_of_the_valence_band_top_percent": {"O 2p": 82, "Cu 3d": 13, "the rest": 4}, "shares_within_0.3_eV_of_the_conduction_band_bottom_percent": {"O 2p": 57, "Cu 3d": 36, "the rest": 7}, "shares_of_the_highest_filled_state_percent": {"O 2p": 94, "Cu 3d": 3, "the rest": 3}, "shares_of_the_lowest_empty_state_percent": {"O 2p": 57, "Cu 3d": 37, "the rest": 7}}, "ground_state": {"method": "r²SCAN", "program": "our DFT code", "energy_above_hull_meV_per_atom": 3, "magnetic_order": "none"}, "notes_on_the_results": {"notes": ["The highest energy at which K 3p holds most of the states is −12.30 eV, and the next band begins 6.65 eV above that."]}, "run_times": {"this_property": ["Our DFT code, r²SCAN single point with density of states (18 atoms, 80 k-points, 630-point k-mesh for the density of states): 39 s on 16 vCPUs (AMD EPYC)."]}}